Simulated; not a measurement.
{"formula": "ScZnGa4", "space_group": "Immm", "property": "electric field gradients and quadrupole couplings", "method": {"name": "r²SCAN", "program": "dft", "known_error": "In our tests on 74 crystals, 83 quadrupole couplings of various elements lay typically 10% from the measured ones, and within 25% four times in five, though small ones can be far off."}, "notes": ["The gradients are for atoms at rest. Vzz is the tensor's principal value of largest size. A coupling is the size of eQVzz/h, for the isotope's tabulated quadrupole moment Q (Stone, IAEA, INDC(NDS)-0833, 2021)."], "caution": "Some of these results are doubtful; see the notes after them.", "structure": {"cell": {"a": 4.142, "b": 5.799, "c": 8.463}, "sites": [["Sc", "2a", 0, 0, 0], ["Zn", "2d", 0.5, 0, 0.5], ["Ga", "8l", 0, 0.2392, 0.3373]], "relaxed_in": "r²SCAN", "starting_structure": "a calculated one from the Alexandria database"}, "values": {"sites": {"Sc": {"Vzz_1e21_V_per_m2": -0.81, "asymmetry": 0.41, "isotope": "45Sc", "quadrupole_coupling_size_MHz": 4.32, "highest_NQR_line_MHz": 0.909}, "Zn": {"Vzz_1e21_V_per_m2": 3.39, "asymmetry": 0.98, "isotope": "67Zn", "quadrupole_coupling_size_MHz": 9.99, "highest_NQR_line_MHz": 2.65}, "Ga": {"Vzz_1e21_V_per_m2": 6.45, "asymmetry": 0.32, "Vzz_axis": "at 66° to its shortest bond (to Ga)", "isotope": "69Ga", "quadrupole_coupling_size_MHz": 26.7, "highest_NQR_line_MHz": 13.6}}}, "ground_state": {"method": "r²SCAN", "program": "dft", "energy_above_hull_meV_per_atom": 63, "magnetic_order": "none"}, "notes_on_the_results": {"notes": ["By Löwdin's projections, Ga's p orbital along the axis of Vzz holds 0.69 electrons, and the two across it 0.81 each on average. These counts move charge from anions to cations, so they compare only between sites with like neighbours, and to about 0.03 electron. In our tests an imbalance of under 0.2 electron followed the gradient poorly.", "At Sc and Zn, a coarser mesh of k-points may change the gradient by up to a quarter, or by 0.04 × 10²¹ V/m² where it is small.", "Where the asymmetry is near 1, Vzz's sign and axis say little."]}, "run_times": {"this_property": ["r²SCAN single point with electric field gradients, 2 runs (6 atoms): 9 s (1,944 k-points) and 17 s (4,000 k-points) on 16 vCPUs (AMD EPYC).", "r²SCAN single point (6 atoms, 864 k-points): 21 s on 4 vCPUs (AMD EPYC).", "Together these used 8.3 vCPU-minutes."]}}